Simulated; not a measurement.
{"formula": "Hg3ZnS4", "space_group": "P-43m", "property": "dielectric response", "method": {"name": "r²SCAN perturbation theory for the field, and r²SCAN+rVV10 finite displacements for the vibrations, at 0 K", "program": "dft", "known_error": "In our tests against measurements, in r²SCAN, electronic permittivities of main-group and closed-shell compounds were typically 4% too high (65 crystals), and static ones under 20 were 4% off (85, mostly measured at room temperature)."}, "notes": ["In our tests on crystals that have gaps under 1.5 eV and no Pb or Bi, the electronic permittivity was up to 40% off.", "The indices and the reflectance, at normal incidence, hold well below the gap and above the vibrations, and the polarisability is by Clausius and Mossotti's relation.", "Tensors have x along a and y in the plane of a and b, and a Born tensor is that of the atom at its site's listed position, with a row for each direction of the field.", "The listed frequencies are harmonic, at Γ and transverse, with each degenerate set given once. Stability away from Γ wasn't calculated.", "The static permittivity is for a cell that keeps its shape, so it leaves out any part from a piezoelectric strain.", "The values leave out spin–orbit coupling."], "caution": "Some of these results are doubtful; see the notes after them.", "values": {"static_permittivity": 19.2, "electronic_permittivity": 8.7, "ionic_permittivity": 10.5, "refractive_index": 2.95, "principal_refractive_indices": [2.95, 2.95, 2.95], "birefringence": 0.0, "reflectance_below_the_gap": 0.244, "electronic_polarisability_Å3_per_formula_unit": 32.8, "static_permittivity_tensor": [[19.2, 0, 0], [0, 19.2, 0], [0, 0, 19.2]], "electronic_permittivity_tensor": [[8.7, 0, 0], [0, 8.7, 0], [0, 0, 8.7]], "born_charges_e": [{"site": "Hg", "mean": 2.79, "tensor": [[2.74, 0, 0], [0, 2.81, 0], [0, 0, 2.81]]}, {"site": "Zn", "mean": 2.07}, {"site": "S", "mean": -2.61, "tensor": [[-2.61, 0.04, 0.04], [0.04, -2.61, 0.04], [0.04, 0.04, -2.61]]}], "infrared_active_frequencies_cm-1": [35, 129, 200, 285], "permittivity_that_each_adds": [3.42, 1.38, 5.46, 0.25], "other_optical_frequencies_cm-1": [17, 266, 286, 300], "highest_polar_longitudinal_frequency_cm-1": 294}, "structure": {"cell": {"a": 5.757}, "sites": [["Hg", "3c", 0, 0.5, 0.5], ["Zn", "1a", 0, 0, 0], ["S", "4e", 0.2343, 0.2343, 0.2343]], "relaxed_in": "r²SCAN+rVV10", "starting_structure": "a calculated one from the Alexandria database"}, "ground_state": {"method": "r²SCAN+rVV10", "program": "dft", "energy_above_hull_meV_per_atom": 42, "magnetic_order": "none"}, "notes_on_the_results": {"notes": ["The least direct gap is only 0.40 eV in r²SCAN, whose gaps are usually too narrow, so the electronic permittivity and the figures that follow from it may be too large. In our tests r²SCAN's ε∞ was 7% above measurement in GaAs, but 29% in Cu₂O, whose band edge has d states.", "Of the 10.5 that the ions add to the mean permittivity, 5.46 comes from the vibration at 200 cm⁻¹ (kinetic energy 76% S and 18% Zn), 3.42 from that at 35 cm⁻¹ (68% Hg and 22% Zn) and 1.38 from that at 129 cm⁻¹ (49% Hg, 37% Zn and 14% S). The polar vibrations' mean frequency, weighted by what each adds and taken over inverse squares, is 60 cm⁻¹.", "The lowest optical vibration's kinetic energy is 93% Hg, and the highest one's 100% S.", "The lowest frequency is too near zero to tell whether the crystal would distort, since for such a vibration a real one under 20 cm⁻¹ can't be told from an imaginary one.", "The remaining notes are on the crystal's structure and ground state.", "In r²SCAN+rVV10, a gap as narrow as this crystal's is often half the real one, or less."]}, "run_times": {"this_property": ["r²SCAN+rVV10 finite-difference Γ-point phonons with their ground state (8 atoms, 256 k-points): 3.6 min on 4 vCPUs (Intel Xeon Platinum 8259CL).", "r²SCAN DFPT permittivity and Born charges with their ground state (8 atoms, 256 k-points, further k-points of its own for the field's response): 1.7 min on 4 vCPUs (AMD EPYC 7R13).", "Together these used 21 vCPU-minutes."]}}